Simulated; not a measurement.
{"formula": "SbO2", "space_group": "C2/c", "property": "point defect", "of": {"defect": "F on O's site", "site": ["O", "8f", 0.1924, 0.4483, 0.6761]}, "method": {"name": "r²SCAN supercell at one k-point, searched from several starting structures in PBEsol, corrected for its size, and set against HSE06's band edges", "program": "VASP 6.6.1, with our DFT code for the band edges and the permittivity, and pydefect 0.10.1 for the correction"}, "notes": ["Charges from +1 to −1 were calculated, in a supercell of 72 atoms whose images lie 10.2 Å apart. There, at one mean-value k-point, away from Γ, VASP relaxed eleven defect structures with PBEsol, and then, with r²SCAN, the best at each charge that the defect held. A relaxation stops, often at its first step in the second functional, once it is predicted to gain under 4 meV more in the first or 8 meV in the second, and that gain is counted. One that runs out of steps may have up to 50 meV left. The size correction (after Kumagai and Oba) uses a static permittivity of 12 to 31 by axis. Of two sites it is on the one that is lowest at a charge of +1, by 0.23 eV in PBEsol. Its other charges were started only there, and on another site its levels may differ.", "The remaining notes are on the crystal's structure and ground state.", "The gap in r²SCAN is typically 20 to 30% too narrow, by our tests."], "caution": "Some of these results are doubtful; see the notes after them.", "structure": {"cell": {"a": 12.127, "b": 4.864, "c": 5.406, "beta": 104.21}, "sites": [["Sb", "4c", 0.25, 0.25, 0], ["Sb", "4e", 0, 0.2124, 0.25], ["O", "8f", 0.0938, 0.0876, 0.9657], ["O", "8f", 0.1924, 0.4483, 0.6761]], "relaxed_in": "r²SCAN", "starting_structure": "a measured one from the Crystallography Open Database"}, "values": {"host_band_gap_eV": 3.51, "stable_charges": null, "transition_levels": [{"charges": "+1/0", "above_valence_band_eV": null, "below_conduction_band_eV": null}, {"charges": "0/-1", "above_valence_band_eV": null, "below_conduction_band_eV": null}], "formation_energy_with_fermi_level_at_valence_band_top_eV": {"+1": -1.63, "0": null, "-1": 4.21}, "formation_energy_with_fermi_level_in_mid_gap_eV": 0.13, "growth_for_these_energies": {"favours_the_defect": "most", "chemical_potentials_from_elements_at_0_K_eV": {"F": -3.19, "O": -1.96}, "in_equilibrium_with": ["solid SbOF from the Materials Project"]}, "unpaired_electrons": {"+1": 0, "0": 1, "-1": 0}}, "ground_state": {"method": "r²SCAN", "program": "our DFT code", "energy_above_hull_meV_per_atom": 0, "magnetic_order": "none"}, "notes_on_the_results": {"notes": ["Aligned by the mean electrostatic potential, HSE06's valence-band top lies 0.49 eV below r²SCAN's, and its conduction-band bottom 0.28 eV above r²SCAN's, whose gap is 2.73 eV with the supercell's settings. These values leave out spin–orbit coupling, which hardly changes the ground state's gap. Unless it is said below, a deep level stays put while those edges move, so its depth changes by that edge's shift.", "The charges' crossing (+1/−1) lies 2.92 eV above the valence-band top.", "At a charge of +1, it has 2 Sb at 2.10 Å, where O had 2 Sb at 1.97 Å. At a charge of −1, it has 1 Sb at 1.95 Å, where O had 2 Sb at 1.97 Å (of which 1 Sb is now 2.54 Å away), and lies 0.6 Å off the site. At a charge of 0 the defect has the localised electron. 33% of its orbital is on one Sb, with 39% in all on four O nearby. The Sb's 5 bonds to O, of 1.92 to 2.00 Å, lengthen by between 0.03 and 0.11 Å, and its bond to F, of 2.10 Å, lengthens by 0.24 Å.", "The following capture's numbers are only for information, and aren't settled, since the energy of one of its two charges isn't. At a charge of 0 the defect can capture a hole from the valence-band top, which frees 2.79 eV. The atoms then move, by 2.8 amu^½ Å in mass-weighted distance, and give 1.29 eV to phonons, so the emission peaks at 1.50 eV. Of that relaxation, 0.30 eV is the correction for the cell's size, mostly for the ions' polarisation beyond it. The motion and its forces are only those within the cell. By the forces that set off that motion, the phonons' mean energy is 67 meV, and so the Huang–Rhys factor is 19. That makes the band 0.70 eV wide at half its height in the cold, and 0.75 eV at 300 K. The two states' parabolas cross 0.43 eV up, which is the classical barrier to capture without light. Any error in HSE06's gap passes into these energies.", "At a charge of 0 the electron is loosely trapped. In our tests such ones came out up to 1.1 eV deeper than in HSE06, so that charge's energy and levels aren't settled.", "These numbers aren't settled, and are only for information. The charges that came out stable are +1, 0 and −1. With the Fermi level at the valence-band top, the formation energy came out at 1.16 eV at a charge of 0. A localised carrier's energy is from an orbital of the distorted cell without it, and moves with its band edge from r²SCAN to HSE06. Counted from the valence-band top, the runs put the level (+1/0) at 2.79 eV and the level (0/−1) at 3.05 eV.", "F₂ and O₂ are taken as no richer than at 1000 K and 1 bar, and all else is at 0 K. With the Fermi level less than 1.63 eV above the valence-band top its energy is below zero, so it would form until it had pushed the Fermi level back.", "Only the nearest neighbours are listed, so longer bonds may be left out. HSE06 often makes so wide a gap too narrow, by a few tenths of an eV or, in the widest, by over 2 eV, so levels may lie further from one edge or both than is given, and one just inside the true gap may be missed. The edges' error also passes into the formation energies of charged states, and of those with a shallow or localised carrier."], "on_the_method": {"known_error": "Twenty donors' levels were 0.15 eV from measured ones on average, but the seven deeper than 0.1 eV were 0.4 off and the worst 1.4; formation energies were 0.5 eV off for Schottky and Frenkel pairs, nearly all in halides, and a like calculation of neutral oxygen vacancies was 0.8 eV off."}}, "run_times": {"this_property": ["Our DFT code, r²SCAN single point (12 atoms, 60 k-points): 4 s on 4 vCPUs (AMD EPYC).", "Our DFT code, HSE06 single point with band energies (12 atoms, 60 k-points, bands at 3 k-points): 2.5 min on 16 vCPUs (Intel Xeon).", "Our DFT code, r²SCAN single point with band energies (12 atoms, 120 k-points, bands at 4 k-points): 8 s on 4 vCPUs (AMD EPYC).", "Our DFT code, r²SCAN DFPT Γ-point phonons, permittivity and Born charges with their ground state (12 atoms, 100 k-points, further k-points of its own for the field's response): 26 s on 16 vCPUs (AMD EPYC).", "pydefect, finite-size charge corrections, 19 runs: 1 to 3 s each on 4 vCPUs (AMD EPYC), summing to 38 s.", "Its runs, timed or not, include those on the perfect crystal, and any on an element, but not those behind its hull of competing phases."]}}